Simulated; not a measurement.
{"formula": "Zr3Rh4P4", "space_group": "Immm", "property": "plasma frequency and Fermi velocity", "method": {"name": "r²SCAN", "program": "The DFT code and BoltzTraP2 26.3.1", "known_error": "In our tests on 28 metals, its plasma frequencies missed the measured ones by 13% in the median and were mostly too high, most of all in the magnets Fe and FeSn, at 1.7 and 2.6 times the measured."}, "notes": ["BoltzTraP2 interpolated the bands from 1513 irreducible k-points. The sums over the Fermi surface are at 300 K, without spin–orbit coupling. The plasma frequency is Drude's, unscreened. All electrons are taken to have one mean free path λ, which isn't calculated. Correlations that make electrons heavier are left out."], "values": {"plasma_frequency_eV": 2.05, "rms_fermi_velocity_1e5_m_per_s": 2.41, "resistivity_times_mean_free_path_1e-16_ohm_m2": 32.4, "lowest_plasma_frequency_eV": 1.32, "highest_plasma_frequency_eV": 2.4, "resistivity_times_mean_free_path_along_best_axis_1e-16_ohm_m2": 23.0, "resistivity_times_mean_free_path_along_worst_axis_1e-16_ohm_m2": 76.3}, "structure": {"cell": {"a": 3.857, "b": 6.793, "c": 12.708}, "sites": [["Zr", "2a", 0, 0, 0], ["Zr", "4j", 0.5, 0, 0.3815], ["Rh", "8l", 0, 0.2953, 0.3252], ["P", "4h", 0, 0.2054, 0.5], ["P", "4i", 0, 0, 0.2165]], "relaxed_in": "r²SCAN", "starting_structure": "a calculated one from the Alexandria database"}, "ground_state": {"method": "r²SCAN", "program": "dft", "energy_above_hull_meV_per_atom": 93, "magnetic_order": "none"}, "notes_on_the_results": {"notes": ["The plasma frequency is 2.40 eV along a, 2.25 along b and 1.32 along c, with a root mean square of 2.05. On their own k-mesh, these sums have 0.42 states per eV and atom at the Fermi level.", "The resistivity times λ is 23.0 × 10⁻¹⁶ Ω m² along a, 27.9 along b and 76.3 along c, with a harmonic mean of 32.4."]}, "run_times": {"this_property": ["r²SCAN single point with band energies, 8 runs (11 atoms, 300 k-points): from 10 s (bands at 93 k-points) to 42 s (bands at 757 k-points) on 16 vCPUs, summing to 3.0 min.", "BoltzTraP2, band interpolation and Boltzmann transport, 4 runs (11 atoms, 6 bands): from 2 s (93 irreducible k-points) to 12 s (1,513 irreducible k-points) on 4 vCPUs (AMD EPYC), summing to 21 s.", "Together these used 49 vCPU-minutes."]}}